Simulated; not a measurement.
{"formula": "YGe", "space_group": "Cmcm", "property": "dilute substitutional solute", "of": {"solute": "As"}, "method": {"name": "r²SCAN supercell, relaxed in a fixed cell and corrected for its strain", "program": "dft", "known_error": "In pure non-magnetic metals, plain r²SCAN missed 22 measured heats of solution by 0.13 eV on average and up to 0.5, 32 changes of volume by 0.6 Å³ and up to 3.8, with transition metals' the worst, and 18 bindings with a vacancy by 0.07 eV and up to 0.2, and all three heats at saturation were 0.3 to 0.7 eV too high; no compound was checked."}, "notes": ["One atom of As took the place of one of Ge or Y in a supercell of 48 atoms that repeats every 10.7 Å, and the atoms were relaxed in the fixed cell. Each of two unlike sites was calculated."], "values": {"replaces": "Ge", "heat_of_solution_from_its_element_eV": -1.34, "chemical_potential_of_the_replaced_atom_for_that_heat_from_its_element_eV": -0.73, "heat_of_solution_at_saturation_eV": 1.07, "change_of_volume_Å3_per_solute_atom": 0.6}, "structure": {"cell": {"a": 4.286, "b": 10.729, "c": 3.955}, "sites": [["Y", "4c", 0, 0.1384, 0.25], ["Ge", "4c", 0, 0.4152, 0.25]], "relaxed_in": "r²SCAN", "starting_structure": "a calculated one from the Materials Project"}, "ground_state": {"method": "r²SCAN", "program": "dft", "energy_above_hull_meV_per_atom": 0, "magnetic_order": "none"}, "notes_on_the_results": {"notes": ["Its heat of solution on Ge is −1.34 eV, counted from black As (space group Cmce, not its usual form), so dissolving it gives off heat. That is for the growth of the host that favours the solute most, with a chemical potential, counted from the element at 0 K, of −0.73 eV for Ge, in equilibrium with solid Y₄Ge₃ (structure by analogy). The heat would be 0.76 eV on Y, in the growth that favours each. So those differences needn't be site preferences. The As prefers the site of Ge to that of Y by 2.61 eV where the host is grown poorest in Ge, and the site of Ge to that of Y by 1.59 eV where it is poorest in Y. At saturation the heat on Ge is 1.07 eV, with chemical potentials, counted from the elements at 0 K, of −1.90 eV for As and −0.22 eV for Ge, in equilibrium with solid YAs from the Materials Project. The higher the heat at saturation, the less dissolves.", "With the As on Ge, relaxing moves the nearest atoms: 2 Ge by 0.14 Å outwards; 7 Y by between 0.07 Å inwards and 0.05 Å outwards. The As ends 0.16 Å off the site, and as nearest neighbours has 7 Y at 2.86 to 3.27 Å and 2 Ge at 2.94 Å. By the cell's stress and the host's bulk modulus, each atom of As would swell the crystal by 0.6 Å³, or 2% of a mean atom's volume. This state has no moments, and no run started with one on the solute.", "On Y the As would change the volume by +3.2 Å³, ends 1.10 Å off the site, and has 1 Ge at 2.38 Å.", "No site between the atoms was calculated. Each cell was relaxed again after the As had been pushed 0.3 Å off its place, so that no symmetry could hold it. That gained no more than 0.02 eV. A lower form may still have been missed. Zero-point motion and the entropy of vibrations are left out."]}, "run_times": {"this_property": ["Choice of a supercell: 3 s on 16 vCPUs (Intel Xeon).", "r²SCAN single point, 3 runs (4 atoms, 1,728 k-points): 14 to 15 s each on 4 vCPUs (AMD EPYC), summing to 44 s.", "r²SCAN single point, 2 runs (48 atoms, 144 k-points): 1.9 to 2.0 min each on 16 vCPUs (AMD EPYC).", "r²SCAN relaxation in a fixed cell, 6 runs (48 atoms, 16 k-points): from 35 s (4 steps) to 54 s (6 steps) on 16 vCPUs (AMD EPYC), summing to 4.3 min.", "Together these used 2.3 vCPU-hours.", "Its runs, timed or not, include those on the perfect crystal, but not any shared ones behind its elements' energies and its competing phases."]}}